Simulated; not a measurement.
{"formula": "Bi6TeO12", "space_group": "R-3", "property": "pair of antisites", "of": {"defect": "Bi and Te on each other's sites", "charge": 0}, "method": {"name": "r²SCAN supercell, relaxed in a fixed cell", "program": "dft", "known_error": "It wasn't checked against measurement; in our tests larger cells changed it by up to 0.52 eV, and may change it by more where the two atoms aren't neighbours or leave their sites."}, "notes": ["Two nearby atoms of unlike elements, from among Bi and Te, were exchanged in a supercell of 76 atoms that repeats every 10.5 Å, and all atoms were relaxed in the fixed cell.", "Only the neutral defect was calculated, though in a crystal with a gap a charged one may cost less.", "The values leave out spin–orbit coupling.", "The remaining notes are on the crystal's structure and ground state.", "With spin–orbit coupling a gap in r²SCAN is usually too narrow, so it needn't be nearer the real one than the gap without."], "values": {"energy_to_exchange_two_nearby_atoms_eV": 1.61}, "structure": {"cell": {"a": 10.501, "c": 9.341}, "sites": [["Bi", "18f", 0.046, 0.236, 0.6573], ["Te", "3a", 0, 0, 0], ["O", "18f", 0.0413, 0.1704, 0.8846], ["O", "18f", 0.0386, 0.1999, 0.3895]], "relaxed_in": "r²SCAN", "starting_structure": "a calculated one from the Open Quantum Materials Database"}, "ground_state": {"method": "r²SCAN", "program": "dft", "energy_above_hull_meV_per_atom": 12, "magnetic_order": "none"}, "notes_on_the_results": {"notes": ["The cheapest pair is Bi–Te (3.93 Å), whose exchange takes 1.61 eV.", "The mean distance to the atoms that were nearest to each site goes from 2.19 to 1.91 Å with Te on Bi's site (3 O) and from 1.94 to 2.12 Å with Bi on Te's site (6 O).", "The crystal's gap in r²SCAN is 2.91 eV, and the swap leaves 2.0 empty states in it, about 2.0 eV above the valence band.", "A learned potential (PET-OMat) gave DFT its first guesses, and found no other low minimum by pushing the atoms around this pair, leaving aside any in which it goes back. Also relaxed: Bi–Te (3.99 Å), 0.21 eV higher.", "The remaining notes are on the crystal's structure and ground state.", "Without spin–orbit coupling, a wide gap in r²SCAN of an oxide of Bi is typically within about 10% of the measured edge of absorption."]}, "run_times": {"this_property": ["The learned potential PET-OMat, relaxations of a supercell with an antisite pair (76 atoms, 2 defect positions): 63 s on 16 vCPUs (AMD EPYC).", "r²SCAN relaxation in a fixed cell, 3 runs (76 atoms, 9 k-points): from 49 s to 52 s (both of those: 6 steps) on 16 vCPUs (AMD EPYC), summing to 2.5 min.", "r²SCAN single point, 5 runs (76 atoms): from 36 s (16 k-points) to 53 s (9 k-points, spin-polarised) on 16 vCPUs (AMD EPYC), summing to 4.0 min.", "r²SCAN single point, 2 runs (19 atoms): 12 s (4×4×4 k-mesh) and 12 s (36 k-points) on 4 vCPUs (AMD EPYC).", "Together these used 2.0 vCPU-hours.", "Its runs, timed or not, include those on the perfect crystal."]}}